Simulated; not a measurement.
{"formula": "TiTe", "space_group": "P-6m2", "property": "electric field gradients and quadrupole couplings", "method": {"name": "r²SCAN", "program": "dft", "known_error": "In our tests on 74 crystals, 83 quadrupole couplings of various elements lay typically 10% from the measured ones, and within 25% four times in five, though small ones can be far off."}, "notes": ["The gradients are for atoms at rest. Vzz is the tensor's principal value of largest size. A coupling is the size of eQVzz/h, for the isotope's tabulated quadrupole moment Q (Stone, IAEA, INDC(NDS)-0833, 2021).", "Spin–orbit coupling is left out, which can move the gradients at and beside Te. In our tests it moved some heavy elements' by next to nothing, and Bi's in Bi₂Se₃ by over half."], "caution": "Some of these results are doubtful; see the notes after them.", "values": {"sites": {"Ti": {"Vzz_1e21_V_per_m2": 0.32, "asymmetry": 0.0, "Vzz_axis": "along c", "isotope": "49Ti", "quadrupole_coupling_size_MHz": 1.88, "highest_NQR_line_MHz": 0.404}, "Te": {"Vzz_1e21_V_per_m2": 0.97, "asymmetry": 0.0}}}, "structure": {"cell": {"a": 3.673, "c": 3.636}, "sites": [["Ti", "1a", 0, 0, 0], ["Te", "1d", "1/3", "2/3", 0.5]], "relaxed_in": "r²SCAN", "starting_structure": "a calculated one from the Open Quantum Materials Database"}, "ground_state": {"method": "r²SCAN", "program": "dft", "energy_above_hull_meV_per_atom": 111, "magnetic_order": "none"}, "notes_on_the_results": {"notes": ["At Te, a coarser mesh of k-points may change the gradient by up to a quarter, or by 0.04 × 10²¹ V/m² where it is small.", "The remaining notes are on the crystal's structure and ground state.", "Another structure of this formula, one built by analogy with a form of ZrTe, in space group Pnma, lies 68 meV per atom below the crystal."]}, "run_times": {"this_property": ["r²SCAN single point with electric field gradients, 2 runs (2 atoms): 19 s (11,132 k-points) and 40 s (27,900 k-points) on 4 vCPUs (AMD EPYC)."]}}